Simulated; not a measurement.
{"formula": "SrTeS2", "space_group": "C2/c", "property": "Bader charges", "method": {"name": "r²SCAN+rVV10, with Bader's analysis of the density", "program": "our DFT code", "known_error": "In our tests on over 100 crystals, our DFT code's and VASP's mean charges of an element differed by 0.01 e in the median, and by about 0.3 e at most, in perchlorates, where our DFT code's match a calculation with all the electrons."}, "notes": ["A Bader charge is not an oxidation state: in a salt it's usually smaller, and in an alloy it also counts how the atoms share the space.", "Our own script averages the atoms' charges, and gives any maximum of the density on a bond between two like atoms of a non-metal or metalloid to those atoms.", "The values leave out spin–orbit coupling.", "The remaining notes are on the crystal's structure and ground state.", "Without spin–orbit coupling, a narrow gap in r²SCAN+rVV10 of a compound of Sb, Te, Hg or Tl can be too wide as well as too narrow."], "values": {"mean_charges_e": {"Sr": 1.55, "Te": 0.47, "S": -1.01}, "mean_basin_volumes_Å3": {"Sr": 18.8, "Te": 34.1, "S": 29.7}}, "structure": {"cell": {"a": 8.267, "b": 7.835, "c": 7.735, "beta": 116.31}, "sites": [["Sr", "4e", 0, 0.1553, 0.25], ["Te", "4e", 0, 0.6555, 0.25], ["S", "8f", 0.2536, 0.0473, 0.6568]], "relaxed_in": "r²SCAN+rVV10", "starting_structure": "a calculated one from the Alexandria database"}, "ground_state": {"method": "r²SCAN+rVV10", "program": "our DFT code", "energy_above_hull_meV_per_atom": 67, "magnetic_order": "none"}, "run_times": {"this_property": ["Our DFT code, r²SCAN+rVV10 single point with Bader charges (8 atoms, 192 k-points): 20 s on 4 vCPUs (Intel Xeon)."]}}